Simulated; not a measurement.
{"formula": "LaYSb", "space_group": "P4/nmm", "property": "plasma frequency and Fermi velocity", "method": {"name": "r²SCAN+rVV10", "program": "The DFT code and BoltzTraP2 26.3.1", "known_error": "In our tests on 28 metals, its plasma frequencies missed the measured ones by 13% in the median and were mostly too high, most of all in the magnets Fe and FeSn, at 1.7 and 2.6 times the measured."}, "notes": ["BoltzTraP2 interpolated the bands from 126 irreducible k-points. The sums over the Fermi surface are at 300 K, without spin–orbit coupling. The plasma frequency is Drude's, unscreened. All electrons are taken to have one mean free path λ, which isn't calculated. Correlations that make electrons heavier are left out.", "These are the figures of the magnetic order that is given, and can change much with that order."], "caution": "The crystal's structure or ground state is in some doubt; see the notes after the results.", "values": {"plasma_frequency_eV": 2.6, "rms_fermi_velocity_1e5_m_per_s": 3.3, "resistivity_times_mean_free_path_1e-16_ohm_m2": 26.8, "lowest_plasma_frequency_eV": 1.52, "highest_plasma_frequency_eV": 3.0, "resistivity_times_mean_free_path_along_best_axis_1e-16_ohm_m2": 20.1, "resistivity_times_mean_free_path_along_worst_axis_1e-16_ohm_m2": 78.4, "spin_polarisation_of_current_percent": 8}, "structure": {"origin_choice": 2, "cell": {"a": 4.583, "c": 8.878}, "sites": [["La", "2c", 0.25, 0.25, 0.3559], ["Y", "2a", 0.75, 0.25, 0], ["Sb", "2c", 0.25, 0.25, 0.7392]], "relaxed_in": "r²SCAN+rVV10", "starting_structure": "a calculated one from the Alexandria database"}, "ground_state": {"method": "r²SCAN+rVV10", "program": "dft", "energy_above_hull_meV_per_atom": 4, "magnetic_order": "ferrimagnetic", "kind_of_order_is_decided_in_this_method": false}, "notes_on_the_results": {"notes": ["The plasma frequency is 3.00 eV in the ab plane and 1.52 along c, with a root mean square of 2.60.", "The resistivity times λ is 20.1 × 10⁻¹⁶ Ω m² in the ab plane and 78.4 along c, with a harmonic mean of 26.8.", "The mean plasma frequency is 1.91 eV for the majority spin and 1.76 eV for the minority spin, which add in squares. In these sums the two spins have 0.20 and 0.54 states per eV and atom, with root-mean-square velocities of 4.70 and 2.61 × 10⁵ m/s. With one relaxation time, the current's spin polarisation is 8%, in favour of the majority spin.", "The remaining notes are on the crystal's structure and ground state.", "The magnetic order is undecided, since the lowest states are too close to rank with confidence. DFT often gives a metal weak moments that the real one lacks, so this one's may not be real."]}, "run_times": {"this_property": ["r²SCAN+rVV10 single point with band energies, 3 runs (6 atoms, 486 k-points, spin-polarised): from 12 s (bands at 50 k-points) to 18 s (bands at 320 k-points) on 16 vCPUs (AMD EPYC), summing to 47 s.", "BoltzTraP2, band interpolation and Boltzmann transport, 2 runs (6 atoms, 10 bands): 3 s (50 irreducible k-points) and 3 s (126 irreducible k-points) on 4 vCPUs (AMD EPYC).", "Together these used 13 vCPU-minutes."]}}